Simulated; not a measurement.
{"formula": "SmMgGa", "space_group": "P-62m", "property": "electric field gradients and quadrupole couplings", "method": {"name": "r²SCAN", "program": "our DFT code", "known_error": "In our tests on 74 crystals, 83 quadrupole couplings of various elements lay typically 10% from the measured ones, and within 25% four times in five, though small ones can be far off."}, "notes": ["The gradients are for atoms at rest. Vzz is the tensor's principal value of largest size. A coupling is the size of eQVzz/h, for the isotope's tabulated quadrupole moment Q (Stone, IAEA, INDC(NDS)-0833, 2021). A site's number counts its element's sites in the structure's order.", "In our tests on five metals of lanthanides with 4f in the core, each relaxed in both codes, our DFT code's and VASP's gradients at atoms other than the lanthanide and Pt differed by up to a quarter, and small ones and their asymmetries by more.", "Any hyperfine field from the 4f moments of Sm is left out.", "The remaining notes are on the crystal's structure and ground state.", "Sm is calculated as trivalent, with its 4f electrons held in the core, so their moment and levels are left out. Its PAW file is pslibrary's, regenerated with an added f projector that was set by agreement with VASP."], "caution": "Some of these results are doubtful; see the notes after them.", "structure": {"cell": {"a": 7.37, "c": 4.483}, "sites": [["Sm", "3f", 0.4243, 0, 0], ["Mg", "3g", 0.7573, 0, 0.5], ["Ga", "1a", 0, 0, 0], ["Ga", "2d", "1/3", "2/3", 0.5]], "relaxed_in": "r²SCAN", "starting_structure": "a measured one from the Crystallography Open Database"}, "values": {"sites": {"Sm": {"Vzz_1e21_V_per_m2": null}, "Mg": {"Vzz_1e21_V_per_m2": -0.43, "asymmetry": 0.57, "isotope": "25Mg", "quadrupole_coupling_size_MHz": 2.05, "highest_NQR_line_MHz": 0.584}, "Ga1": {"Vzz_1e21_V_per_m2": -1.41, "asymmetry": 0.0, "Vzz_axis": "along c", "isotope": "69Ga", "quadrupole_coupling_size_MHz": 5.84, "highest_NQR_line_MHz": 2.92}, "Ga2": {"Vzz_1e21_V_per_m2": -4.47, "asymmetry": 0.0, "Vzz_axis": "along c", "isotope": "69Ga", "quadrupole_coupling_size_MHz": 18.5, "highest_NQR_line_MHz": 9.24}}}, "ground_state": {"method": "r²SCAN", "program": "our DFT code", "energy_above_hull_meV_per_atom": 0, "magnetic_order_without_4f_moments": "none"}, "notes_on_the_results": {"notes": ["In 10²¹ V/m², Vzz comes out as +12.6 (asymmetry 0.87) at Sm. That isn't given as a value, since the 4f electrons are frozen as a round shell, which leaves out their own gradient.", "By Löwdin's projections, Ga1's p orbital along the axis of Vzz holds 1.23 electrons, and the two across it 1.07 each on average; Ga2's p orbital along the axis of Vzz holds 1.00 electrons, and the two across it 1.02 each on average. These counts move charge from anions to cations, so they compare only between sites with like neighbours, and to about 0.03 electron. In our tests an imbalance of under 0.2 electron followed the gradient poorly.", "At Mg, a coarser mesh of k-points may change the gradient by up to a quarter, or by 0.04 × 10²¹ V/m² where it is small.", "Where the asymmetry is near 1, Vzz's sign and axis say little.", "The remaining notes are on the crystal's structure and ground state.", "Learned potentials relaxed some other structures of this formula and put them higher, and DFT didn't calculate them, so one may still be lower."]}, "run_times": {"this_property": ["Our DFT code, r²SCAN single point with electric field gradients (9 atoms, 2,178 k-points): 18 s on 16 vCPUs (AMD EPYC).", "Our DFT code, r²SCAN single point with electric field gradients (9 atoms, 1,134 k-points): 35 s on 4 vCPUs (AMD EPYC).", "Our DFT code, r²SCAN single point (9 atoms, 539 k-points): 26 s on 4 vCPUs (AMD EPYC).", "Together these used 8.9 vCPU-minutes."]}}